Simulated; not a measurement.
{"formula": "Cu3Ag", "space_group": "Pmma", "property": "plasma frequency and Fermi velocity", "method": {"name": "r²SCAN", "program": "The DFT code and BoltzTraP2 26.3.1", "known_error": "In our tests on 28 metals, its plasma frequencies missed the measured ones by 13% in the median and were mostly too high, most of all in the magnets Fe and FeSn, at 1.7 and 2.6 times the measured."}, "notes": ["The sums over the Fermi surface are at 300 K, without spin–orbit coupling. The plasma frequency is Drude's, unscreened. All electrons are taken to have one mean free path λ, which isn't calculated. Correlations that make electrons heavier are left out."], "caution": "Some of these results are doubtful; see the notes after them.", "values": {"plasma_frequency_eV": 8.5, "rms_fermi_velocity_1e5_m_per_s": 11.4, "resistivity_times_mean_free_path_1e-16_ohm_m2": 7.9, "lowest_plasma_frequency_eV": 8.28, "highest_plasma_frequency_eV": 8.71, "resistivity_times_mean_free_path_along_best_axis_1e-16_ohm_m2": 7.63, "resistivity_times_mean_free_path_along_worst_axis_1e-16_ohm_m2": 8.29}, "structure": {"cell": {"a": 3.748, "b": 3.706, "c": 7.451}, "sites": [["Cu", "2e", 0.25, 0, 0.1118], ["Cu", "2e", 0.25, 0, 0.642], ["Cu", "2f", 0.25, 0.5, 0.8871], ["Ag", "2f", 0.25, 0.5, 0.3646]], "relaxed_in": "r²SCAN", "starting_structure": "a calculated one from the Open Quantum Materials Database"}, "ground_state": {"method": "r²SCAN", "program": "dft", "energy_above_hull_meV_per_atom": 88, "magnetic_order": "none"}, "notes_on_the_results": {"notes": ["The plasma frequency is 8.71 eV along b, 8.51 along a and 8.28 along c, with a root mean square of 8.50. On their own k-mesh, these sums have 0.28 states per eV and atom at the Fermi level.", "The resistivity times λ is 7.63 × 10⁻¹⁶ Ω m² along b, 7.81 along a and 8.29 along c, with a harmonic mean of 7.90.", "These figures aren't quite converged: between the two densest k-meshes that were used, the lowest, the middle and the highest plasma frequency differ by 0.08, 0.33 and 0.36 eV, and their root mean square by 3%.", "A check of the slopes at some points suggests that the interpolation makes the plasma frequency about 3% too low.", "The remaining notes are on the crystal's structure and ground state.", "Another structure of this formula, one from OQMD in space group P4/nmm, lies 31 meV per atom below the crystal."]}, "run_times": {"this_property": ["r²SCAN single point with band energies (8 atoms, 448 k-points, bands at 132 k-points): 29 s on 4 vCPUs (AMD EPYC).", "r²SCAN single point with band energies, 34 runs (8 atoms, 448 k-points): from 10 s (bands at 332 k-points) to 20 s (bands at 956 k-points) on 16 vCPUs, summing to 8.6 min.", "BoltzTraP2, band interpolation and Boltzmann transport, 4 runs (8 atoms, 6 bands): from 14 s (132 irreducible k-points) to 40 s (2,197 irreducible k-points) on 4 vCPUs (AMD EPYC), summing to 95 s.", "BoltzTraP2, band interpolation and Boltzmann transport, 2 runs (8 atoms, 6 bands): 1.8 min (5,994 irreducible k-points) and 19 min (16,250 irreducible k-points) on 32 vCPUs.", "Together these used 14 vCPU-hours."]}}